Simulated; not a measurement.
{"formula": "BaMgCdCl6", "space_group": "P-31c", "property": "Bader charges", "method": {"name": "r²SCAN+rVV10, with Bader's analysis of the density", "program": "our DFT code", "known_error": "In our tests on over 100 crystals, our DFT code's and VASP's mean charges of an element differed by 0.01 e in the median, and by about 0.3 e at most, in perchlorates, where our DFT code's match a calculation with all the electrons."}, "notes": ["A Bader charge is not an oxidation state: in a salt it's usually smaller, and in an alloy it also counts how the atoms share the space.", "Our own script averages the atoms' charges, and gives any maximum of the density on a bond between two like atoms of a non-metal or metalloid to those atoms.", "The remaining notes are on the crystal's structure and ground state.", "The gap of a halide in r²SCAN+rVV10 is typically 25 to 35% too narrow, by our tests."], "structure": {"cell": {"a": 6.657, "c": 13.11}, "sites": [["Ba", "2b", 0, 0, 0], ["Mg", "2c", "1/3", "2/3", 0.25], ["Cd", "2d", "2/3", "1/3", 0.25], ["Cl", "12i", 0.0133, 0.3775, 0.1385]], "relaxed_in": "r²SCAN+rVV10", "starting_structure": "a calculated one from the Alexandria database"}, "values": {"mean_charges_e": {"Ba": 1.65, "Mg": 1.74, "Cd": 1.24, "Cl": -0.77}, "mean_basin_volumes_Å3": {"Ba": 28.1, "Mg": 5.5, "Cd": 15.7, "Cl": 33.1}}, "ground_state": {"method": "r²SCAN+rVV10", "program": "our DFT code", "energy_above_hull_meV_per_atom": 41, "magnetic_order": "none"}, "run_times": {"this_property": ["Our DFT code, r²SCAN+rVV10 single point with Bader charges (18 atoms, 108 k-points): 16 s on 16 vCPUs (Intel Xeon)."]}}